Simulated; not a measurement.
{"formula": "Rh3IrPt4", "space_group": "C2/m", "property": "Bader charges", "method": {"name": "r²SCAN, with Bader's analysis of the density", "program": "our DFT code", "known_error": "In our tests on over 100 crystals, our DFT code's and VASP's mean charges of an element differed by 0.01 e in the median, and by about 0.3 e at most, in perchlorates, where our DFT code's match a calculation with all the electrons."}, "notes": ["Sites are numbered by element in the order of the structure's list, and are given only where an element's atoms differ by 0.05 e or more.", "A Bader charge is not an oxidation state: in a salt it's usually smaller, and in an alloy it also counts how the atoms share the space.", "Our own script averages the atoms' charges, and gives any maximum of the density on a bond between two like atoms of a non-metal or metalloid to those atoms.", "Electrons between the atoms, as in an electride, count as an atom's unless the density has a maximum there.", "The values leave out spin–orbit coupling."], "values": {"mean_charges_e": {"Rh": 0.15, "Ir": 0.02, "Pt": -0.12}, "charges_of_unlike_sites_e": {"Rh1": 0.19, "Rh2": 0.13}, "mean_basin_volumes_Å3": {"Rh": 13.6, "Ir": 15.0, "Pt": 15.2}}, "structure": {"cell": {"a": 17.903, "b": 2.746, "c": 4.76, "beta": 95.09}, "sites": [["Rh", "2a", 0, 0, 0], ["Rh", "4i", 0.2507, 0, 0.75], ["Ir", "2d", 0, 0.5, 0.5], ["Pt", "4i", 0.1247, 0, 0.3753], ["Pt", "4i", 0.3745, 0, 0.1256]], "relaxed_in": "r²SCAN", "starting_structure": "a calculated one from the Alexandria database"}, "ground_state": {"method": "r²SCAN", "program": "our DFT code", "energy_above_hull_meV_per_atom": 57, "magnetic_order": "none"}, "run_times": {"this_property": ["Our DFT code, r²SCAN single point with Bader charges (8 atoms, 900 k-points): 28 s on 16 vCPUs (Intel Xeon)."]}}